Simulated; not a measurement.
{"formula": "La3Tl", "space_group": "Pm-3m", "property": "magnetic ordering temperature, exchange couplings and magnons", "method": {"name": "r²SCAN linear response, with a classical Monte Carlo", "program": "The DFT code and UppASD 6.0.2"}, "notes": ["The spins are turned slightly, with all the electrons free to relax, and the energy is mapped on E = −Σ J e·e over pairs of unit vectors, so a positive J favours parallel spins.", "The Curie–Weiss temperature is much rougher than an ordering temperature, and can have the wrong sign where couplings compete.", "A coupling's neighbours are the number of such pairs that an atom of its first site has, on average.", "The values leave out spin–orbit coupling."], "caution": "Some of these results are doubtful; see the notes after them.", "values": {"curie_temperature_K": 113, "mean_field_temperature_K": 140, "curie_weiss_temperature_K": 140, "model_keeps_the_order": true, "magnon_bandwidth_meV": 371, "mean_spins_with_what_they_induce_μB": {"La": 0.38}, "chief_couplings": [{"pair": "La–La", "distance_Å": 3.59, "neighbours": 8, "J_meV": 4.48}, {"pair": "La–La", "distance_Å": 5.08, "neighbours": 2, "J_meV": -2.27}, {"pair": "La–La", "distance_Å": 5.08, "neighbours": 4, "J_meV": 0.23}, {"pair": "La–La", "distance_Å": 6.22, "neighbours": 16, "J_meV": -0.32}, {"pair": "La–La", "distance_Å": 7.18, "neighbours": 4, "J_meV": 2.17}, {"pair": "La–La", "distance_Å": 7.18, "neighbours": 8, "J_meV": -1.51}, {"pair": "La–La", "distance_Å": 9.5, "neighbours": 32, "J_meV": 0.21}, {"pair": "La–La", "distance_Å": 10.77, "neighbours": 16, "J_meV": 0.17}, {"pair": "La–La", "distance_Å": 10.77, "neighbours": 8, "J_meV": -0.1}, {"pair": "La–La", "distance_Å": 14.36, "neighbours": 4, "J_meV": 0.27}, {"pair": "La–La", "distance_Å": 14.36, "neighbours": 8, "J_meV": 0.01}]}, "structure": {"cell": {"a": 5.077}, "sites": [["La", "3c", 0, 0.5, 0.5], ["Tl", "1a", 0, 0, 0]], "relaxed_in": "r²SCAN", "starting_structure": "a measured one from the Crystallography Open Database"}, "ground_state": {"method": "r²SCAN", "program": "dft", "energy_above_hull_meV_per_atom": null, "magnetic_order": "ferromagnetic", "kind_of_order_is_decided_in_this_method": false}, "notes_on_the_results": {"notes": ["No d or f shell in it has a moment of over 0.25 μB, so the model takes the atoms with the largest moments for its spins. Such moments needn't act as rigid spins, so its temperatures may be far off.", "In this calculation it is a metal.", "All of one atom's couplings add up to: La +36.3 meV. The model fades them out between 12 and 24 Å, and each sum is of the faded ones, though the chief couplings are given whole.", "In the model this order is stable against every small turn, so no spiral, canting or other order lies lower.", "Moments this small change their size as they turn, which the model leaves out, so the temperatures may be wrong by a factor of two or more. Couplings that oppose this order cancel 46% of those that favour it. The Monte Carlo's figure is sensitive to errors in that share.", "The magnons are from linear spin-wave theory without anisotropy, and the stiffness D of ħω = Dq² is 1230 meV Å². That is an exchange stiffness A of 4.3 pJ/m. But the long waves depend too much on distant couplings for that to be given as a value. The higher magnons would be broadened by the electrons' spin flips. The model holds these small moments at a fixed size, so its magnons may be far off.", "The response is on a k-mesh of 686 points, with a smearing of 0.1 eV.", "A metal's distant couplings converge slowly. In our test on 142 metals of up to 16 atoms, by the force theorem, a k-mesh 1.5 times as fine, with the couplings faded out by 36 Å, changed the mean-field temperature by a median 1%. It changed those stiffnesses and magnon speeds that we would give as values by a median 3%, and one in ten by over 14%, and it reversed the order's stability against small turns in 9 of the metals.", "The remaining notes are on the crystal's structure and ground state.", "The energy above the hull isn't given, since it didn't pass our checks.", "The magnetic order is undecided, since the lowest states are too close to rank with confidence. DFT often gives a metal weak moments that the real one lacks, so this one's may not be real."]}, "run_times": {"this_property": ["r²SCAN single point (4 atoms, 108 k-points, spin-polarised, light settings): 6 s on 4 vCPUs (AMD EPYC).", "r²SCAN single point with exchange couplings (4 atoms, 686 k-points, spin-polarised): 21 min on 4 vCPUs (Intel Xeon).", "UppASD, classical Heisenberg Monte Carlo temperature scan with the model's ground state and spin waves (3 spins and 1,974 couplings per cell, supercells of some thousands of spins): 4.9 min on 4 vCPUs (AMD EPYC).", "Together these used 1.7 vCPU-hours."]}}